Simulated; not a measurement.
{"formula": "BaMgH4", "space_group": "Cmcm", "property": "electric field gradients and quadrupole couplings", "method": {"name": "r²SCAN", "program": "dft", "known_error": "In our tests on 74 crystals, 83 quadrupole couplings of various elements lay typically 10% from the measured ones, and within 25% four times in five, though small ones can be far off."}, "notes": ["The gradients are for atoms at rest. Vzz is the tensor's principal value of largest size. A coupling is the size of eQVzz/h, for the isotope's tabulated quadrupole moment Q (Stone, IAEA, INDC(NDS)-0833, 2021). A site's number counts its element's sites in the structure's order.", "Our tests had no ²H.", "The remaining notes are on the crystal's structure and ground state.", "The gap in r²SCAN is typically 20 to 30% too narrow, by our tests."], "structure": {"cell": {"a": 4.17, "b": 13.681, "c": 5.68}, "sites": [["Ba", "4c", 0, 0.3629, 0.25], ["Mg", "4c", 0, 0.0961, 0.25], ["H", "4a", 0, 0, 0], ["H", "4c", 0, 0.5836, 0.25], ["H", "8f", 0, 0.1891, 0.0083]], "relaxed_in": "r²SCAN", "starting_structure": "a calculated one from the Materials Project"}, "values": {"sites": {"Ba": {"Vzz_1e21_V_per_m2": 3.22, "asymmetry": 0.51, "isotope": "137Ba", "quadrupole_coupling_size_MHz": 18.4, "highest_NQR_line_MHz": 9.57}, "Mg": {"Vzz_1e21_V_per_m2": 1.89, "asymmetry": 0.35, "Vzz_axis": "along a (towards a neighbouring H)", "isotope": "25Mg", "quadrupole_coupling_size_MHz": 9.1, "highest_NQR_line_MHz": 2.67}, "H1": {"Vzz_1e21_V_per_m2": 0.67, "asymmetry": 0.02, "isotope": "2H", "quadrupole_coupling_size_MHz": 0.046, "highest_NQR_line_MHz": 0.035}, "H2": {"Vzz_1e21_V_per_m2": 0.37, "asymmetry": 0.24, "isotope": "2H", "quadrupole_coupling_size_MHz": 0.025, "highest_NQR_line_MHz": 0.021}, "H3": {"Vzz_1e21_V_per_m2": 0.27, "asymmetry": 0.11, "isotope": "2H", "quadrupole_coupling_size_MHz": 0.019, "highest_NQR_line_MHz": 0.015}}}, "ground_state": {"method": "r²SCAN", "program": "dft", "energy_above_hull_meV_per_atom": 5, "magnetic_order": "none"}, "run_times": {"this_property": ["r²SCAN single point with electric field gradients (12 atoms, 240 k-points): 6 s on 4 vCPUs (AMD EPYC)."]}}